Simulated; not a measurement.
{"formula": "La2RuAu", "space_group": "P4/mmm", "property": "relaxed structure and formation energy", "method": {"name": "r²SCAN", "program": "dft", "known_error": "On alloys and other crystals with few anions or none in our tests, it missed measured formation enthalpies by 0.05 eV per atom and volumes by 1.5% on average. Its competing phases and elements may have used any of our builds. Put on one zero, their energies agreed within 0.13 meV per atom in nine of ten, but about one magnetic run in fifty ended in another state."}, "notes": ["A learned potential took the relaxation's first steps, and DFT finished it. No distortion of lower symmetry was looked for, except any that an order of spins or orbitals brings, so the crystal may be unstable against one.", "The values with spin–orbit coupling rest on a further run, with no atom moved. All the others leave it out.", "The hull is built from a list of measured and predicted phases of these elements, in the same method. Most of those were relaxed by a learned potential and then loosely by DFT, which in a few left the potential's cell as it was.", "In our tests the cohesive energies of 22 transition metals missed by 0.4 eV per atom on average, and a compound carries its elements' errors in proportion.", "The states at the Fermi level are averaged over about 0.1 eV.", "The formation energy is relative to double hcp La, hcp Ru and fcc Au."], "structure": {"cell": {"a": 3.565, "c": 7.723}, "sites": [["La", "2g", 0, 0, 0.2291], ["Ru", "1c", 0.5, 0.5, 0], ["Au", "1d", 0.5, 0.5, 0.5]], "relaxed_in": "r²SCAN", "before_relaxation": {"source": "a calculated one from the Alexandria database", "space_group": "P4/mmm", "cell": {"a": 3.574, "c": 7.753}, "sites": [["La", "2g", 0, 0, 0.2288], ["Ru", "1c", 0.5, 0.5, 0], ["Au", "1d", 0.5, 0.5, 0.5]]}}, "values": {"formation_energy_eV_per_atom": -0.516, "energy_above_hull_meV_per_atom": 64, "cohesive_energy_eV_per_atom": 4.91, "band_gap_eV": 0.0, "states_at_fermi_level_per_eV_per_atom": 0.76, "unenhanced_sommerfeld_coefficient_mJ_per_K2_per_mol_of_atoms": 1.8, "density_g_per_cm3": 9.74, "volume_Å3_per_atom": 24.54, "magnetic_order": "none", "formation_energy_with_spin_orbit_eV_per_atom": -0.516, "band_gap_with_spin_orbit_eV": 0.0, "states_at_fermi_level_with_spin_orbit_per_eV_per_atom": 0.67, "dimensions_of_bonding": 3, "is_polar": false, "nearest_neighbours_Å": {"La–Ru": 3.08, "La–Au": 3.28}, "neighbours": {"La": "4 Ru at 3.08 Å, 4 Au at 3.28 Å and 5 La (1 at 3.54 and 4 at 3.57 Å)", "Ru": "8 La at 3.08 Å and 4 Ru at 3.57 Å", "Au": "8 La at 3.28 Å and 4 Au at 3.57 Å"}, "shortest_distances_of_other_pairs_Å": {"Ru–Au": 3.86}, "lowest_mixture_of_other_formulas": [{"formula": "La4RuAu3", "space_group": "Pm", "share_of_atoms": 0.667, "formation_energy_eV_per_atom": -0.747, "structure_is_by_analogy": true}, {"formula": "LaRu", "space_group": "P6_3/mmc", "share_of_atoms": 0.333, "formation_energy_eV_per_atom": -0.244, "structure_is_from": "OQMD"}], "energy_above_that_mixture_meV_per_atom": 64}, "notes_on_the_results": {"notes": ["Another structure of this formula, one from OQMD in space group Amm2, lies 60 meV per atom below the crystal. That structure has a formation energy of −0.576 eV per atom and 25.7 Å³ per atom, and is listed with 4 atoms in its primitive cell. On its own mesh of k-points, that structure's gap is zero in r²SCAN.", "Weak moments appear on a coarse mesh of k-points, but not on the finest."]}, "run_times": {"relaxation_and_ground_state": ["The learned potential PET-MAD, first guess at the structure, which DFT may not use (4 atoms): 12 s on 4 vCPUs (AMD EPYC).", "r²SCAN single point, 15 runs: from 6 s (4 atoms, 100 k-points, spin-polarised) to 2.0 min (8 atoms, 192 k-points, spin-polarised, light settings) on 4 vCPUs (Intel Xeon), summing to 7.8 min.", "r²SCAN relaxation (4 atoms, 384 k-points, spin-polarised, 5 steps): 25 s on 4 vCPUs (Intel Xeon).", "r²SCAN relaxation, 2 runs (4 atoms, 2,028 k-points, spin-polarised, 5 steps): 39 to 56 s each on 16 vCPUs (Intel Xeon).", "r²SCAN single point with band energies (4 atoms, 432 k-points, bands at 205 k-points): 14 s on 4 vCPUs (Intel Xeon).", "r²SCAN single point with density of states (4 atoms, 1,600 k-points): 21 s on 4 vCPUs (Intel Xeon).", "r²SCAN+SOC single point with density of states (4 atoms, 1,600 k-points): 29 s on 16 vCPUs (Intel Xeon).", "Together these used 69 vCPU-minutes."]}}